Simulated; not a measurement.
{"formula": "ZnMnCr2O6", "space_group": "R3", "property": "a calculation that gave no result", "of": {"calculation": "magnetocrystalline anisotropy", "settings": {"functional": "r2SCAN", "self-consistent": false}}, "method": {"name": "magnetocrystalline anisotropy, for the crystal as relaxed in r²SCAN+U (U = 1.7 eV on Mn and 1 eV on Cr)", "program": "dft"}, "notes": ["The remaining notes are on the crystal's structure and ground state.", "In our tests on oxides, the gap in r²SCAN with a U missed measured ones by 0.5 eV on average, and was about as often too wide as too narrow.", "r²SCAN+U can choose the wrong magnetic order, or give one to a crystal that really has none."], "structure": {"cell": {"a": 4.999, "c": 13.525}, "sites": [["Zn", "3a", 0, 0, 0], ["Mn", "3a", 0, 0, 0.4803], ["Cr", "3a", 0, 0, 0.2822], ["Cr", "3a", 0, 0, 0.7903], ["O", "9b", 0.0161, 0.2998, 0.3861], ["O", "9b", 0.0205, 0.674, 0.5468]], "relaxed_in": "r²SCAN+U (U = 1.7 eV on Mn and 1 eV on Cr)", "starting_structure": "a calculated one from the Alexandria database"}, "ground_state": {"method": "r²SCAN+U", "program": "dft", "energy_above_hull_meV_per_atom": 48, "magnetic_order": "ferromagnetic"}, "notes_on_the_results": {"notes": ["The anisotropy is not settled, since the spins' response to spin–orbit coupling comes out unstable. An unstable response may be the method's fault, or the calculated collinear order may be no minimum."]}, "run_times": {"this_calculation": ["r²SCAN single point with force-theorem magnetic anisotropy, stopped by an error, 3 runs (10 atoms, 98 k-points, spin-polarised): 15 to 24 s each on 16 vCPUs (AMD EPYC), summing to 57 s."]}}